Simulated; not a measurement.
{"material": "amorphous SiO₂/largely crystalline HfO₂ with an oxide layer of Rb", "family": "dipole layers between amorphous silica and largely crystalline hafnia", "design": {"dopant": "Rb", "codopant": null, "share": 50}, "added_cations_1e14_per_cm2": {"Rb": 7.26}, "method": "Learned potentials made this structure. NEP89 quenched the two films, and PET-MAD relaxed them, and then, with every mass set to 25 u, melted the middle of the stack at 5000 K, held it at 3200 K for 4.5 ps, cooled it to 1400 K in 9 ps and then to 100 K, and relaxed it. r²SCAN at 500 eV (PAW, Γ point, dipole correction) then relaxed it for up to 12 steps, towards 0.12 eV/Å. Atoms tagged 0 stayed where the potentials put them, and those tagged 2 moved as one body. The undoped stacks' and crystalline oxides' values were calculated beforehand in the DFT code, with the same PAW files. A threshold shift is the vacuum step of a blank, which is the same stack with a layer of HfO₂, less this stack's.", "check_against_measurements": "This method missed its check: for six elements, differences between mean shifts were 0.32 V off, where 0.25 was allowed and predicting no change gives 0.44. That supports a large change's direction, and not its size. The other quantities are unchecked. No measured shift was compared for Rb.", "limits": "There is no silicon channel, gate metal or fixed charge, and the layer was put at the interface by hand. The potentials have no explicit long-range electrostatics. PET-MAD's energies favour large dipoles more than r²SCAN's do, so it probably exaggerates differences between layers. The slab's free faces can set its gap. The melt's height is fixed by an assumed volume for each oxide, which the added thickness mostly repeats.", "note": "This is one small glass. Its step scatters from glass to glass by 0.6 to 1.2 V, depending on the layer, so only the mean of many is a prediction. A state's shares are as the DFT code divides it among the atoms, and another division would give other shares.", "zero_of_the_shifts": "The blank only adds HfO₂ to HfO₂, which should shift nothing, yet its vacuum step lies 0.26 ± 0.05 V from that of the stack with no layer, for an unknown cause. So the zero of these shifts is unsure by about that much, and those from the blank were mostly more negative than the measured ones.", "threshold_shift_of_all_cells_V": {"mean": -2.166, "standard_error": 0.126, "cells": 112, "mean_from_the_stack_with_no_layer": -1.906}, "r2SCAN": {"vacuum_step_hafnia_less_silica_eV": 1.131, "slab_gap_eV": 3.105, "highest_filled_state_shares": {"Si": 0.0, "O": 0.95, "Hf": 0.05, "Rb": 0.0}, "lowest_empty_state_shares": {"Si": 0.26, "O": 0.65, "Hf": 0.0, "Rb": 0.08}, "threshold_shift_V": -3.044, "largest_force_left_eV_per_angstrom": 0.095, "dopants": {"Rb": {"effective_coordination_number": 4.99, "oxygen_bond_angstrom": 2.908, "share_of_its_oxygens_on_Si": 0.58, "share_of_its_oxygens_on_Hf": 0.42}}, "Si_O_Si_bridges": 47, "oxygens_on_one_Si": 3, "O_O_bonds": 0}, "structure_from_the_learned_potentials": {"cell_angstrom": [10.5, 10.5, 29.0], "elements": "Si Si O O O O Si Si O Si Si Si O O Si O O O O O Si Si Si O Si Si O O Si Si O Si O O O O O Si Si O O O O O O O O O O O Si O Si O O O Si O O O Si O O O O O O O O Si Si O O O O O O O O Hf Hf O Hf Hf O O Hf O O Hf Hf O O O Hf O O O O O O O Hf O O Hf Hf Hf Hf O O Hf Hf O O O Hf Hf O O O O O O Hf O O Hf Hf O O O O Hf O O Hf O O O Hf O Hf O Rb O Rb O O Rb Rb O Rb Rb Rb Rb", "tags": "010100010111011111010101011000001110111100011011101101011010000110011010122222112222222112211212121211111112222112212221112122121212211111221111111111111111", "positions_angstrom": [[0.085, 1.847, 6.083], [0.896, 7.852, 8.993], [5.733, 1.923, 8.746], [1.728, 3.214, 11.25], [9.48, 2.924, 5.452], [9.494, 8.159, 6.023], [8.336, 3.964, 6.079], [0.349, 7.013, 11.869], [6.788, 7.422, 5.793], [3.316, 3.51, 11.23], [6.817, 2.166, 9.969], [4.058, 0.666, 12.48], [6.843, 3.628, 5.504], [3.948, 7.55, 11.899], [4.754, 8.61, 11.003], [3.715, 6.237, 14.282], [8.332, 5.433, 10.066], [9.476, 7.522, 12.581], [8.656, 5.58, 5.974], [7.099, 6.474, 12.006], [0.212, 9.227, 6.374], [0.244, 3.846, 11.108], [4.4, 2.756, 8.351], [9.929, 2.88, 12.122], [8.275, 7.118, 6.455], [8.816, 6.814, 9.386], [0.843, 8.067, 10.628], [4.267, 8.167, 5.012], [3.259, 9.254, 5.762], [3.869, 7.798, 8.13], [1.657, 8.867, 5.651], [5.261, 3.991, 5.765], [7.911, 1.585, 13.268], [0.198, 5.437, 11.389], [1.636, 6.896, 12.856], [4.216, 2.88, 5.14], [4.071, 10.113, 11.177], [7.033, 0.412, 12.525], [7.46, 4.988, 11.378], [3.671, 3.397, 9.634], [1.594, 2.156, 5.534], [10.28, 0.24, 5.887], [2.362, 7.375, 8.558], [4.698, 8.113, 9.456], [2.828, 0.447, 13.426], [8.092, 7.309, 8.075], [8.304, 1.808, 9.373], [4.096, 2.263, 11.938], [6.657, 3.685, 10.638], [3.715, 9.208, 7.332], [8.812, 2.99, 13.323], [8.558, 8.07, 10.355], [5.203, 6.975, 5.691], [7.905, 4.258, 12.77], [8.313, 3.641, 7.659], [6.29, 8.708, 11.397], [7.815, 8.062, 11.818], [0.012, 2.103, 7.685], [10.341, 6.647, 8.812], [4.516, 6.73, 7.131], [3.172, 1.799, 5.811], [5.078, 5.465, 5.065], [3.427, 1.845, 7.422], [3.528, 4.954, 11.93], [10.22, 3.563, 9.615], [3.462, 0.288, 5.255], [4.916, 3.97, 7.377], [5.544, 0.404, 13.248], [6.684, 0.985, 11.051], [9.313, 2.744, 8.553], [3.243, 6.398, 12.798], [0.502, 9.185, 7.993], [0.589, 9.604, 19.574], [4.379, 4.251, 22.175], [1.902, 2.495, 23.933], [4.711, 6.0, 23.987], [9.961, 2.493, 23.988], [1.902, 5.998, 23.934], [0.294, 4.298, 18.302], [9.593, 5.934, 18.818], [3.268, 9.497, 22.46], [7.151, 9.499, 23.932], [5.856, 7.746, 23.562], [0.605, 4.242, 23.563], [4.379, 0.748, 22.176], [1.851, 7.748, 21.975], [0.604, 7.744, 23.562], [3.009, 4.408, 18.28], [8.588, 0.777, 18.417], [0.607, 0.743, 23.563], [8.519, 9.496, 22.46], [9.374, 3.144, 14.77], [4.44, 2.45, 16.429], [9.631, 0.745, 22.175], [4.269, 2.706, 18.3], [7.101, 7.744, 21.975], [5.536, 7.716, 18.31], [1.902, 9.496, 23.933], [0.298, 7.485, 18.206], [7.153, 5.999, 23.935], [5.84, 2.38, 19.621], [2.98, 9.48, 20.356], [6.87, 4.184, 19.801], [0.476, 2.566, 20.308], [3.336, 0.697, 18.427], [1.621, 7.805, 19.802], [1.687, 4.267, 19.874], [3.268, 6.0, 22.46], [5.854, 0.746, 23.563], [4.71, 9.496, 23.987], [7.149, 2.496, 23.932], [4.432, 9.45, 18.866], [9.529, 9.31, 18.223], [9.962, 5.994, 23.985], [1.851, 4.247, 21.977], [5.763, 5.984, 20.209], [8.518, 2.494, 22.461], [8.518, 5.994, 22.46], [4.708, 2.5, 23.988], [8.272, 9.399, 20.226], [3.015, 2.589, 20.224], [8.318, 4.22, 18.377], [9.629, 4.242, 22.176], [8.242, 2.493, 20.348], [3.268, 2.499, 22.46], [7.101, 0.746, 21.976], [9.695, 9.368, 16.338], [5.853, 4.248, 23.564], [9.676, 2.545, 18.817], [7.099, 4.248, 21.977], [8.265, 5.991, 20.341], [1.851, 0.749, 21.975], [9.63, 7.745, 22.173], [6.945, 7.732, 19.865], [5.535, 4.47, 18.207], [3.026, 6.018, 20.323], [7.014, 0.625, 19.769], [0.683, 1.41, 18.07], [4.38, 7.748, 22.174], [9.961, 9.494, 23.987], [1.746, 0.859, 19.726], [0.508, 6.008, 20.237], [4.357, 6.048, 18.782], [5.734, 9.431, 20.344], [0.032, 0.04, 13.991], [5.928, 0.111, 18.11], [1.722, 0.666, 9.758], [3.054, 7.785, 18.339], [7.978, 9.552, 12.734], [5.287, 4.097, 14.471], [7.3, 1.662, 16.171], [8.284, 7.584, 18.274], [1.66, 7.461, 15.821], [7.907, 7.462, 15.436], [4.075, 10.426, 15.725], [1.487, 3.229, 15.905]]}, "structure_after_r2SCAN": {"cell_angstrom": [10.5, 10.5, 29.0], "elements": "Si Si O O O O Si Si O Si Si Si O O Si O O O O O Si Si Si O Si Si O O Si Si O Si O O O O O Si Si O O O O O O O O O O O Si O Si O O O Si O O O Si O O O O O O O O Si Si O O O O O O O O Hf Hf O Hf Hf O O Hf O O Hf Hf O O O Hf O O O O O O O Hf O O Hf Hf Hf Hf O O Hf Hf O O O Hf Hf O O O O O O Hf O O Hf Hf O O O O Hf O O Hf O O O Hf O Hf O Rb O Rb O O Rb Rb O Rb Rb Rb Rb", "tags": "010100010111011111010101011000001110111100011011101101011010000110011010122222112222222112211212121211111112222112212221112122121212211111221111111111111111", "positions_angstrom": [[0.085, 1.847, 6.083], [0.89, 7.831, 8.988], [5.733, 1.923, 8.746], [1.753, 3.175, 11.243], [9.48, 2.924, 5.452], [9.494, 8.159, 6.023], [8.336, 3.964, 6.079], [0.401, 6.948, 11.875], [6.788, 7.422, 5.793], [3.347, 3.446, 11.217], [6.822, 2.121, 9.975], [4.091, 0.592, 12.434], [6.843, 3.628, 5.504], [3.991, 7.47, 11.862], [4.805, 8.537, 10.988], [3.853, 6.146, 14.235], [8.311, 5.398, 10.044], [9.536, 7.481, 12.57], [8.656, 5.58, 5.974], [7.181, 6.406, 12.047], [0.212, 9.227, 6.374], [0.272, 3.8, 11.076], [4.4, 2.756, 8.351], [9.93, 2.767, 11.994], [8.275, 7.118, 6.455], [8.815, 6.78, 9.38], [0.864, 8.016, 10.623], [4.267, 8.167, 5.012], [3.259, 9.254, 5.762], [3.869, 7.798, 8.13], [1.657, 8.867, 5.651], [5.261, 3.991, 5.765], [7.919, 1.514, 13.199], [0.201, 5.383, 11.384], [1.712, 6.793, 12.822], [4.216, 2.88, 5.14], [4.115, 10.032, 11.138], [7.047, 0.33, 12.484], [7.512, 4.924, 11.406], [3.681, 3.406, 9.62], [1.594, 2.156, 5.534], [10.28, 0.24, 5.887], [2.362, 7.375, 8.558], [4.738, 8.063, 9.434], [2.823, 0.37, 13.327], [8.092, 7.309, 8.075], [8.316, 1.799, 9.369], [4.12, 2.169, 11.858], [6.689, 3.625, 10.673], [3.715, 9.208, 7.332], [8.888, 2.863, 13.263], [8.589, 8.027, 10.36], [5.203, 6.975, 5.691], [8.006, 4.181, 12.773], [8.313, 3.641, 7.659], [6.332, 8.607, 11.403], [7.879, 7.986, 11.845], [0.012, 2.103, 7.685], [10.34, 6.625, 8.788], [4.516, 6.73, 7.131], [3.172, 1.799, 5.811], [5.078, 5.465, 5.065], [3.427, 1.845, 7.422], [3.578, 4.882, 11.9], [10.248, 3.58, 9.573], [3.462, 0.288, 5.255], [4.916, 3.97, 7.377], [5.561, 0.304, 13.202], [6.703, 0.887, 10.997], [9.313, 2.744, 8.553], [3.327, 6.304, 12.771], [0.502, 9.185, 7.993], [0.954, 9.179, 19.474], [4.746, 3.802, 22.033], [2.27, 2.047, 23.791], [5.079, 5.552, 23.845], [10.328, 2.045, 23.846], [2.27, 5.549, 23.792], [0.652, 3.85, 18.165], [9.949, 5.488, 18.679], [3.636, 9.049, 22.318], [7.518, 9.05, 23.79], [6.224, 7.298, 23.42], [0.972, 3.794, 23.421], [4.746, 0.3, 22.034], [2.218, 7.299, 21.832], [0.971, 7.295, 23.419], [3.359, 3.983, 18.133], [8.942, 0.35, 18.287], [0.974, 0.295, 23.421], [8.887, 9.048, 22.318], [9.549, 2.916, 14.672], [4.692, 2.051, 16.288], [9.998, 0.296, 22.033], [4.596, 2.27, 18.184], [7.469, 7.295, 21.832], [5.903, 7.255, 18.149], [2.27, 9.047, 23.791], [0.635, 7.076, 18.12], [7.52, 5.55, 23.792], [6.21, 1.922, 19.426], [3.35, 9.026, 20.207], [7.238, 3.734, 19.658], [0.847, 2.109, 20.173], [3.716, 0.25, 18.301], [1.99, 7.363, 19.68], [2.04, 3.831, 19.741], [3.635, 5.551, 22.318], [6.221, 0.298, 23.42], [5.078, 9.048, 23.845], [7.516, 2.047, 23.79], [4.8, 8.993, 18.719], [9.876, 8.875, 18.167], [10.329, 5.546, 23.843], [2.218, 3.798, 21.835], [6.112, 5.529, 20.061], [8.885, 2.045, 22.319], [8.886, 5.546, 22.318], [5.076, 2.051, 23.846], [8.637, 8.952, 20.068], [3.387, 2.16, 20.063], [8.67, 3.757, 18.233], [9.996, 3.794, 22.034], [8.595, 2.05, 20.205], [3.636, 2.05, 22.318], [7.468, 0.297, 21.834], [9.948, 8.971, 16.264], [6.221, 3.799, 23.422], [10.05, 2.096, 18.692], [7.466, 3.8, 21.835], [8.618, 5.529, 20.192], [2.219, 0.3, 21.833], [9.997, 7.297, 22.031], [7.297, 7.269, 19.738], [5.892, 4.029, 18.04], [3.378, 5.579, 20.179], [7.373, 0.178, 19.621], [1.063, 0.965, 17.924], [4.747, 7.3, 22.031], [10.328, 9.046, 23.845], [2.115, 0.411, 19.594], [0.86, 5.556, 20.093], [4.704, 5.605, 18.647], [6.1, 8.985, 20.189], [0.058, -0.156, 14.059], [6.31, -0.388, 17.919], [1.518, 0.54, 10.106], [3.408, 7.342, 18.19], [8.004, 9.487, 12.724], [5.623, 4.179, 14.928], [7.526, 1.414, 16.144], [8.629, 7.136, 18.157], [1.715, 7.176, 15.728], [7.578, 7.682, 15.695], [4.032, 10.105, 15.619], [1.829, 2.847, 15.774]]}, "run_times": ["melt and quench of 2 cells with the learned potential PET-MAD, 64 runs (156 atoms): 2,021 to 5,232 s each on 4 vCPUs (AMD EPYC, Intel Xeon).", "r²SCAN relaxation, 121 runs (156 atoms): 140 to 1,164 s each on 16 vCPUs (AMD EPYC, Intel Xeon).", "HSE06 single point, 4 runs (156 atoms): 389 to 1,005 s each on 16 vCPUs (AMD EPYC, Intel Xeon)."]}